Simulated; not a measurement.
{"material": "amorphous Sn₇₅In₁₄W₁₁ oxide", "family": "amorphous oxide semiconductors", "design": {"base": "Sn", "second": "In", "second_percent": 14, "third": "W", "third_percent": 11, "fourth": null, "fourth_percent": 0}, "nominal_atomic_percent": {"In": 4.61, "O": 67.11, "Sn": 24.67, "W": 3.62}, "method": "One cell of this glass, which learned potentials quenched from the melt and DFT then relaxed. One cell's values scatter about the glass's. Springs kept the hot anions from pairing. So fast a quench leaves more disorder than a real glass has, and the composition may really crystallise or unmix. VASP then calculated the cells in r²SCAN+rVV10 at one k-point, without spin. A cell counts as relaxed if no force is over 0.15 eV/Å. A learned potential proposes how the ions follow a strain or a field, and directions in which it slides are pinned. That can leave one cell's modulus a fifth too high. The moduli are Voigt's averages, an upper bound. Neighbours are counted within 1.32 times the cation's usual distance to its three nearest anions, and their means are over the cations. The mean bond length averages each kind of bond's median. The formation energy is from the elements' crystals and molecules, whose runs had their own cutoff and k-meshes, with no correction. The electrons' responses are plain r²SCAN's. ε∞ is from our DFT code, by perturbation theory on a 3×3×3 mesh, with the cells as VASP had relaxed them. The ions' part of κ is VASP's, with Born charges from a finite field at one k-point. The spectrum is VASP's, of independent electrons on a 3×3×3 mesh, with the empty bands raised by HSE06's shift. Tauc's line is fitted where α is 30,000 to 200,000 per cm, and no gap is given where it ends well below the cells' lowest transitions. The index is at 633 nm, from our DFT code's ε∞, with that spectrum's dispersion.", "check_against_measurements": {"summary": "Against measurements on dense films and bulk glasses of oxides and oxynitrides, this method's mean error, and its root-mean-square error in a change, were: density 1% low and 5% (45 cases); Young's modulus 18% low and 21% (29 cases); index 1% high and 3% (34 cases); dielectric constant κ 3% low and 37% (76 cases); Tauc gap 13% low and 23% (31 cases, and 1 with no value). Over amorphous materials of all sorts, they were 1% high and 2% for 50 bond lengths, and 1% high and 13% for 53 coordination numbers. No formation energy or thermal conductivity was compared. Those cases had ε∞ from VASP's finite field at one k-point, so the index and κ with our DFT code's ε∞ haven't been compared with measurements.", "properties": {"density": {"bar": "met", "least_change_taken_as_resolved": "12%"}, "Young's modulus": {"bar": "missed, with an error in a change of 21% (23% among films), against a bar of 11% and 64% for predicting no change", "least_change_taken_as_resolved": "26%"}, "refractive index": {"bar": "missed, with an error in a change of 4.1% among films, against a bar of 3.5% and 19% for predicting no change", "least_change_taken_as_resolved": "7%"}, "dielectric constant κ": {"bar": "missed, with an error in a change of 37% (45% among films), against a bar of 15% and 90% for predicting no change", "least_change_taken_as_resolved": "57%"}, "mean bond length": {"bar": "missed, with an error in a change of 2.7% among films, against a bar of 2% and 22% for predicting no change", "least_change_taken_as_resolved": "4%"}, "mean coordination number": {"bar": "missed, with an error in a change of 13% (15% among films), against a bar of 10% and 69% for predicting no change", "least_change_taken_as_resolved": "17%"}}}, "atoms_in_the_cell": {"In": 4, "O": 68, "Sn": 25, "W": 4}, "density_g_per_cm3": 6.483, "youngs_modulus_gpa": 99.832, "mean_coordination": 5.576, "mean_bond_length_angstrom": 2.05, "formation_energy_ev_per_atom": -1.808, "static_dielectric_constant": 13.64, "refractive_index": 2.098, "tauc_gap_ev": 2.852, "bulk_modulus_gpa": 83.069, "shear_modulus_gpa": 38.406, "electronic_dielectric_constant": 4.184, "hse06_gap_between_levels_at_gamma_ev": 2.425, "failures": [], "structure_from_the_learned_potential": {"cubic_cell_side_angstrom": 11.064, "positions_angstrom": {"In": [[4.489, 0.351, 6.654], [6.331, 1.94, 4.389], [2.428, 7.491, 10.212], [7.06, 6.654, 5.938]], "O": [[7.345, 10.842, 8.996], [10.904, 4.109, 5.529], [4.687, 9.396, 2.558], [5.472, 3.77, 5.291], [4.824, 4.528, 8.731], [4.775, 2.725, 2.991], [2.29, 0.658, 9.492], [2.669, 4.644, 2.432], [6.969, 1.616, 2.388], [6.936, 2.008, 10.918], [3.359, 9.197, 0.047], [3.175, 0.757, 2.137], [0.03, 6.764, 3.513], [5.952, 8.426, 9.992], [8.78, 10.939, 6.477], [0.526, 1.327, 3.742], [0.015, 9.361, 5.729], [7.473, 8.734, 6.246], [9.282, 1.517, 9.538], [2.344, 11.016, 5.689], [2.694, 3.887, 5.258], [9.015, 6.042, 5.415], [4.177, 2.076, 7.765], [0.475, 7.707, 9.399], [10.379, 9.085, 2.095], [7.61, 4.465, 3.275], [6.433, 1.553, 6.557], [6.807, 10.804, 4.461], [3.759, 9.055, 4.895], [7.394, 9.977, 0.992], [0.029, 10.28, 8.568], [5.075, 6.983, 5.48], [1.482, 9.792, 3.037], [3.523, 2.729, 10.993], [6.976, 5.646, 10.49], [2.21, 9.265, 7.576], [3.671, 7.151, 8.542], [7.337, 4.821, 6.972], [0.807, 2.714, 9.895], [2.658, 7.419, 3.044], [9.487, 1.147, 1.357], [9.437, 4.5, 9.134], [1.105, 7.545, 0.903], [5.452, 4.141, 0.875], [9.822, 10.305, 10.625], [5.16, 5.842, 3.048], [6.429, 7.096, 7.912], [0.311, 1.067, 6.762], [6.469, 7.606, 1.595], [8.403, 4.033, 0.882], [9.203, 7.892, 10.96], [2.285, 6.808, 5.922], [4.507, 0.841, 4.706], [10.337, 3.781, 2.885], [0.891, 0.229, 0.62], [11.046, 5.649, 7.59], [4.145, 6.433, 0.03], [1.916, 4.038, 8.031], [9.48, 10.699, 3.86], [1.804, 5.331, 10.526], [9.345, 2.64, 6.906], [7.104, 2.832, 8.577], [8.084, 8.428, 3.834], [4.981, 9.582, 7.416], [4.97, 0.238, 0.26], [8.893, 8.445, 8.364], [8.643, 2.182, 4.392], [8.74, 6.424, 2.04]], "Sn": [[3.258, 10.7, 3.773], [8.141, 0.419, 10.945], [8.451, 8.38, 1.822], [5.367, 2.068, 1.208], [8.672, 2.74, 2.432], [5.425, 9.237, 0.668], [2.902, 0.07, 0.31], [0.39, 4.631, 9.332], [10.9, 0.016, 2.426], [5.375, 6.374, 9.432], [10.494, 2.105, 5.201], [1.534, 5.058, 6.28], [5.705, 3.498, 7.253], [3.639, 8.048, 6.727], [8.119, 1.269, 7.738], [6.805, 9.04, 8.198], [9.529, 5.412, 3.585], [0.117, 0.8, 9.862], [4.02, 4.284, 3.889], [3.42, 4.671, 0.667], [9.34, 4.655, 6.947], [4.615, 7.691, 3.62], [2.832, 2.611, 9.092], [7.775, 3.811, 10.128], [6.853, 5.504, 1.638]], "W": [[0.97, 10.356, 6.747], [10.074, 8.706, 9.638], [8.237, 9.977, 4.945], [1.015, 7.951, 2.595]]}}, "structure_relaxed_by_dft": {"cubic_cell_side_angstrom": 11.038, "positions_angstrom": {"In": [[4.479, 0.348, 6.641], [6.318, 1.95, 4.377], [2.428, 7.485, 10.177], [7.048, 6.647, 5.902]], "O": [[7.328, 10.812, 8.971], [10.861, 4.098, 5.505], [4.686, 9.393, 2.553], [5.432, 3.769, 5.283], [4.799, 4.509, 8.719], [4.756, 2.72, 2.973], [2.283, 0.657, 9.443], [2.642, 4.627, 2.416], [6.961, 1.604, 2.381], [6.919, 1.997, 10.887], [3.348, 9.182, 0.048], [3.165, 0.771, 2.121], [0.039, 6.743, 3.524], [5.942, 8.404, 9.97], [8.796, 10.937, 6.442], [0.533, 1.294, 3.773], [0.02, 9.366, 5.695], [7.45, 8.731, 6.235], [9.259, 1.522, 9.517], [2.346, 11.001, 5.694], [2.661, 3.865, 5.242], [9.009, 6.051, 5.412], [4.158, 2.078, 7.738], [0.464, 7.652, 9.381], [10.369, 9.048, 2.092], [7.594, 4.45, 3.288], [6.416, 1.545, 6.542], [6.782, 10.783, 4.459], [3.749, 9.051, 4.888], [7.372, 9.953, 0.997], [0.028, 10.227, 8.564], [5.064, 6.973, 5.461], [1.489, 9.772, 3.019], [3.516, 2.72, 10.952], [6.966, 5.632, 10.468], [2.196, 9.215, 7.574], [3.666, 7.119, 8.516], [7.309, 4.804, 6.93], [0.789, 2.715, 9.866], [2.668, 7.406, 3.044], [9.482, 1.144, 1.352], [9.412, 4.499, 9.123], [1.112, 7.506, 0.895], [5.445, 4.13, 0.869], [9.794, 10.276, 10.6], [5.132, 5.828, 3.038], [6.416, 7.066, 7.884], [0.336, 1.08, 6.817], [6.441, 7.583, 1.602], [8.391, 4.013, 0.888], [9.155, 7.87, 10.936], [2.284, 6.79, 5.892], [4.5, 0.852, 4.693], [10.331, 3.773, 2.87], [0.892, 0.227, 0.606], [11.009, 5.649, 7.566], [4.141, 6.433, 0.039], [1.901, 4.042, 8.0], [9.433, 10.663, 3.803], [1.81, 5.316, 10.493], [9.327, 2.639, 6.913], [7.084, 2.835, 8.553], [8.042, 8.39, 3.833], [4.965, 9.556, 7.405], [4.964, 0.239, 0.245], [8.865, 8.402, 8.329], [8.635, 2.165, 4.395], [8.726, 6.403, 2.038]], "Sn": [[3.244, 10.695, 3.762], [8.124, 0.412, 10.923], [8.43, 8.358, 1.824], [5.361, 2.06, 1.2], [8.671, 2.723, 2.433], [5.411, 9.216, 0.666], [2.899, 0.084, 0.294], [0.383, 4.637, 9.312], [10.89, 0.013, 2.417], [5.369, 6.35, 9.41], [10.475, 2.083, 5.228], [1.51, 5.056, 6.249], [5.686, 3.488, 7.237], [3.637, 8.025, 6.707], [8.094, 1.263, 7.725], [6.783, 9.011, 8.184], [9.517, 5.396, 3.586], [0.112, 0.8, 9.831], [3.988, 4.272, 3.877], [3.418, 4.665, 0.661], [9.306, 4.652, 6.935], [4.612, 7.688, 3.607], [2.818, 2.619, 9.06], [7.762, 3.797, 10.111], [6.841, 5.486, 1.643]], "W": [[0.978, 10.33, 6.748], [10.043, 8.673, 9.608], [8.218, 9.958, 4.933], [1.015, 7.927, 2.587]]}}, "run_times": ["r²SCAN response to a field in our DFT code, 4 runs (101 to 102 atoms): 33 to 36 s each on one H100."]}